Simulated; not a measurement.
{"formula": "Ba3UTe7", "space_group": "Imm2", "property": "electric field gradients and quadrupole couplings", "method": {"name": "r²SCAN+rVV10", "program": "dft", "known_error": "In our tests on 74 crystals, none a known magnet or with a U, 83 quadrupole couplings lay typically 10% from the measured ones, but small ones can be far off, and in four salts with nearly degenerate d orbitals Fe's Mössbauer splittings were mostly 1.6 to 3 times too large."}, "notes": ["Spin–orbit coupling is left out, which can move the gradients at and beside U and Te. In our tests it moved some heavy elements' by next to nothing, and Bi's in Bi₂Se₃ by over half.", "The gradients are those of the magnetic state, whose order, uneven filling of the orbitals or slight distortion can give a site a gradient or an asymmetry that the structure's symmetry forbids. An NQR line leaves out the hyperfine field of that order, which would split it.", "The remaining notes are on the crystal's structure and ground state.", "A partly filled 5f shell has several states in r²SCAN, and a calculation can end in one that is up to 0.1 eV per atom above the lowest, with another gap and another ranking of the magnetic orders. In our tests, r²SCAN's volumes for metals with moments on uranium ran from 4% too small to 7% too large.", "DFT can miss strong correlation in the 5f bands of uranium, so the real states at the Fermi level may be quite different.", "r²SCAN+rVV10 can give a metal moments that are too large, or that the real one lacks, and can choose the wrong order."], "caution": "Some of these results are doubtful; see the notes after them.", "structure": {"cell": {"a": 6.204, "b": 13.156, "c": 10.137}, "sites": [["Ba", "2a", 0, 0, 0], ["Ba", "4d", 0, 0.261, 0.2885], ["U", "2b", 0, 0.5, 0.9068], ["Te", "2a", 0, 0, 0.3492], ["Te", "4c", 0.2749, 0, 0.6921], ["Te", "4d", 0, 0.2674, 0.9448], ["Te", "4d", 0, 0.3954, 0.6135]], "relaxed_in": "r²SCAN+rVV10", "starting_structure": "a calculated one, made by putting other elements into a structure from the Materials Project or the Crystallography Open Database and relaxing it with the learned potential PET-OMat"}, "values": {"sites": null}, "ground_state": {"method": "r²SCAN+rVV10", "program": "dft", "energy_above_hull_meV_per_atom": 39, "magnetic_order": "ferromagnetic", "kind_of_order_is_decided_in_this_method": false}, "notes_on_the_results": {"notes": ["The gradients are for atoms at rest. Vzz is the tensor's principal value of largest size, in 10²¹ V/m², and η its asymmetry. C_Q is the size of eQVzz/h, for ¹³⁷Ba, which has spin 3/2 and Q = +236 mb (Stone, IAEA, INDC(NDS)-0833, 2021). A site's number counts its element's sites in the structure's order. None is given as a value, since a gradient at Ba didn't settle.", "The gradient at Ba1 didn't settle, since its Vzz of about +0.55 changes by 0.41 on a coarser mesh of k-points.", "At Ba2, Vzz = +3.81 towards a neighbouring Te and η = 0.56, so ¹³⁷Ba has C_Q = 21.7 MHz and its NQR line at 11.4 MHz. A coarser mesh of k-points changes it by 8%.", "Vzz at other sites: U −4.26, Te1 +5.57, Te2 +77.0, Te3 +6.36, Te4 +73.3. Vzz at U is unsure, since the f shell may be partly filled, and this calculation can't be relied on for which of its orbitals are filled. Vzz at Te3 is unsure, since it changes much with the k-points.", "At another element's site that isn't called unsure, a coarser mesh of k-points may change the gradient by up to a quarter, or by 0.04 × 10²¹ V/m² where it is small.", "The remaining notes are on the crystal's structure and ground state.", "The ground state's moments on uranium are the spins alone, without the orbital moments that spin–orbit coupling brings. The real moments on uranium, and their order, may be quite different, and in many such metals they vanish.", "The magnetic order is undecided, since an order that lay near or below parallel spins in rougher runs has no final run on this structure.", "A distortion to a lower symmetry strains the crystal by up to 0.2% and shifts atoms by up to 0.01 Å, which is averaged out in the structure that is given.", "The ground state's bands, in r²SCAN+rVV10, touch or overlap only slightly, and that functional can close a real gap.", "Spin–orbit coupling takes the ground state's density of states at the Fermi level from 0.04 to 0.12 per eV per atom."]}, "run_times": {"this_property": ["r²SCAN+rVV10 single point with electric field gradients, with its SCF unconverged, 4 runs (22 atoms, spin-polarised): from 39 min (128 k-points) to 3.5 h (245 k-points) on 16 vCPUs (Intel Xeon), summing to 6.4 h.", "r²SCAN+rVV10 single point with electric field gradients, 3 runs (22 atoms, spin-polarised): from 47 min to 1.9 h (both of those: 245 k-points) on 32 vCPUs (Intel Xeon), summing to 3.5 h.", "Together these used 215 vCPU-hours."]}}